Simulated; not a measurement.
{"formula": "La4AsS3", "space_group": "I4/mmm", "property": "surface energy and work function", "of": {"face": "(1 0 0)", "termination": "La4AsS3, with La4AsS3 at 2.97 Å beneath it as cut"}, "method": {"name": "r²SCAN+rVV10 on a slab", "program": "dft", "known_error": "In our r²SCAN tests, work functions were 0.2 eV too low on average and up to 0.7 (37 faces of 16 crystals), and five elements' mean surface energies within 21% of measurement; compounds' are untested."}, "notes": ["The surface stress is rough: in our test on one face of a metal, it went from 0.8 to 1.9 N/m with the mesh and the thickness.", "The cut breaks 8.5 La–S (2.98 Å) and 2.8 La–As (2.98 Å) bonds per nm², for the two new faces together.", "The slab is bare and stoichiometric. A learned potential (PET-OMat) chose its cut and starting positions, from which r²SCAN+rVV10 relaxed it. A reconstruction may have been missed, and no other thickness was tried."], "structure": {"cell": {"a": 5.951, "c": 11.882}, "sites": [["La", "4c", 0, 0.5, 0], ["La", "4e", 0, 0, 0.2518], ["As", "2a", 0, 0, 0], ["S", "2b", 0, 0, 0.5], ["S", "4d", 0, 0.5, 0.25]], "relaxed_in": "r²SCAN+rVV10", "starting_structure": "a calculated one from the Alexandria database", "slab": {"atoms": 32, "thickness_A": 11.9, "surface_cell": {"a": 5.95, "b": 11.88, "gamma": 90.0}}}, "values": {"surface_energy_J_per_m2": 0.81, "work_function_eV": 2.3, "tensile_surface_stress_averaged_over_directions_N_per_m": 1.1, "outer_atoms_move_out_from_slab_middle_A": {"S": 0.02, "La": -0.15, "As": 0.19}}, "ground_state": {"method": "r²SCAN+rVV10", "program": "dft", "energy_above_hull_meV_per_atom": 3, "magnetic_order": "none"}, "run_times": {"this_property": ["The learned potential PET-OMat, first guess at the structure, which DFT may not use (8 atoms): 8 s on 4 vCPUs (Intel Xeon).", "The learned potential PET-OMat, screening and relaxations of candidate slabs, 3 runs (at most 112 atoms): from 33 s (1 face) to 1.9 min (13 faces) on 16 vCPUs (AMD EPYC), summing to 3.1 min.", "r²SCAN+rVV10 relaxation in a fixed cell (32 atoms, 28 k-points, cell with vacuum, 5 steps): 42 s on 16 vCPUs (Intel Xeon).", "r²SCAN+rVV10 relaxation in a fixed cell, 3 runs (cell with vacuum): from 4 s (24 atoms, 49 k-points, 6 steps) to 6 s (24 atoms, 49 k-points, 5 steps) on one H100 GPU, summing to 16 s.", "r²SCAN+rVV10 single point, 2 runs (50 k-points, cell with vacuum): 4 s (32 atoms) and 5 s (48 atoms) on one H100 GPU.", "r²SCAN+rVV10 single point, 2 runs: 31 s (8 atoms, 1,100 k-points) and 64 s (24 atoms, 100 k-points, cell with vacuum) on 16 vCPUs.", "r²SCAN+rVV10 single point, 4 runs: from 49 s (8 atoms, 1,100 k-points) to 2.6 min (16 atoms, 650 k-points) on 4 vCPUs, summing to 6.8 min.", "Together these used 1.9 vCPU-hours and 25 s of an H100.", "These runs were for 4 cuts of its faces together."]}}